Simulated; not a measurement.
{"material": "amorphous Si₃N₄", "defect": "Ca in place of Si", "method": "These results are calculated by density functional theory, in the hybrid HSE06 unless a key names another functional. The film is modelled by 6 periodic cells, with no surface, which were chosen from 32 for a low energy, a wide gap and few dangling bonds. First learned NEP potentials quenched them from the melt at about 20 K/ps and a chosen density, with springs against gas molecules, and the learned PET-MAD-S 1.6 annealed those. r²SCAN then aged each by keeping whichever of over 100 local disturbances lowered it, and r²SCAN+rVV10 relaxed it to zero stress. Plain r²SCAN then relaxed its atoms once more. Each site is a random Si atom of a cell. The film only relaxes about the defect, and isn't melted or annealed with it, so an impurity that was there during growth may be bonded otherwise. Our plane-wave PAW DFT code relaxed each charge at fixed volume and spin, first in r²SCAN (500 eV) from distorted starts and from the neighbouring charges' structures, and then in HSE06 (450 eV) from the best of those, at Γ. Spin–orbit coupling and zero-point motion are left out. Charged cells have Kumagai and Oba's correction, and vertical levels that of Gake et al., both in our own code, with the film's dielectric constants from perturbation theory in r²SCAN, at Γ in one to three of its cells.", "known_error": "In our tests, mostly on vacancies, H and main-group guests in oxides and nitrides, a site's thermodynamic level in HSE06 moved by 0.05 eV in VASP at the same structures (root mean square), by 0.2 in a cell four times as large, and by 0.2 with 60% more starts, which moved a mean of six sites by 0.1. Most hardly moved, and a few by 1 eV or more. Those starts moved HSE06's vertical levels by 0.4 eV, and formation energies in both HSE06 and r²SCAN by 0.2, apart from two sites in Si₃N₄. Where we compared them, HSE06's gaps of such cells lay from about 1.5 eV under measured ones (SiO₂ and AlN) to about 1 over (Nb₂O₅), so whether a level near an edge is in a real film's gap isn't settled.", "check_against_measurements": "We found no measured level of an identified defect in an amorphous nitride. In HSE06, eleven vertical levels in amorphous oxides were 0.9 eV from measured absorption, photoemission and detrapping energies (root mean square), which misses our bar of 0.6, though an absorption also has the attraction that these leave out. The error in a change was 1.2 eV, against 2.1 for predicting none. HSE06's thermodynamic levels in two silicate glasses failed against redox potentials in melts: under 80% of pairs were in order, and changes were worse than predicting none. A melt compensates each charge and these cells don't, and the errors follow the defect's charge, by about 1 eV for each unit.", "definitions": "A level is the Fermi level at which two relaxed charges are equal in energy, whatever barrier lies between them. A vertical level keeps the atoms of its first charge, and has no attraction between electron and hole. Each method's edges are its own highest filled and lowest empty levels of the same cell with nothing added. They can be tail states, and they and the film's own traps can lie on the miscoordinated atoms that a fast quench leaves. U is the level at which a charge gains an electron less that at which it loses one. It is given only at sites where every carrier is on or beside the defect, and the spin on the Ca changes in both steps with no bond between anions made or broken, so its mean needn't be the difference of the mean levels. A carrier counts as spread if under about half of it lies in a sphere of 15 atoms' volume. So small a cell can't hold a shallow, hydrogen-like state. A state with no unpaired electron is spin-restricted. Each method has its own state of each charge, which is the lowest that it found, except that one with a spread carrier has to be 0.7 eV lower to count, and one with a carrier trapped elsewhere 0.5 eV. Charges that weren't tried can be lower, as the film itself can trap further carriers. A bond is any contact within 0.45 Å of the covalent radii's sum that no third atom bridges at over 80°. Formation energies have the Fermi level at the method's own valence edge, and exchange atoms with fcc Ca and Si. They leave out what the glass itself gained, where undoing the defect shows a gain. If the Ca held all the change, its formal valence would be the charge plus 4. An atom's spin or share is that in its Voronoi cell.", "charges_tried": ["0", "−1", "−2"], "site": "4 of 6", "place_angstrom": [1.35, 0.1, 6.06], "bonds_of_the_Si_that_was_there_in_r2scan": "N at 1.74, N at 1.76, N at 1.76, N at 1.77 Å", "the_host_cells_atoms_by_number_of_bonds_in_r2scan": {"N": {"2": 3, "3": 56, "4": 5}, "Si": {"4": 46, "5": 2}}, "structure_before_relaxing_made_from_the_r2scan_host": {"lattice_angstrom": [[10.895, -0.11, -0.23], [-0.111, 10.593, 0.037], [-0.231, 0.037, 10.568]], "positions_angstrom": {"N1": [8.18, 4.23, 0.93], "N2": [6.52, 0.1, 9.46], "N3": [7.82, 9.2, 4.79], "N4": [3.16, 2.53, 0.58], "N5": [0.16, 4.86, 8.09], "N6": [5.73, 0.32, 6.84], "N7": [5.23, 3.56, 2.25], "N8": [5.9, 0.13, 4.06], "N9": [1.57, 10.33, 7.78], "N10": [7.11, 6.58, 0.59], "N11": [5.29, 4.15, 7.15], "N12": [2.09, 9.65, 10.44], "N13": [7.27, 9.54, 2.02], "N14": [4.32, 7.58, 6.56], "N15": [3.23, 3.65, 5.17], "N16": [2.48, 4.24, 2.72], "N17": [7.47, 2.34, 8.16], "N18": [1.25, 0.19, 2.22], "N19": [9.86, 2.35, 6.88], "N20": [9.54, 6.27, 9.98], "N21": [8.59, 1.46, 0.4], "N22": [4.88, 6.47, 9.06], "N23": [1.02, 7.09, 6.51], "N24": [9.58, 3.28, 4.01], "N25": [4.81, 5.26, 4.49], "N26": [6.9, 1.74, 2.34], "N27": [1.92, 1.7, 6.45], "N28": [6.91, 8.38, 7.76], "N29": [8.71, 10.39, 7.96], "N30": [4.51, 9.2, 8.72], "N31": [4.66, 8.19, 0.63], "N32": [4.71, 6.1, 1.79], "N33": [8.92, 7.16, 2.11], "N34": [7.29, 5.13, 8.63], "N35": [2.18, 9.92, 4.8], "N36": [9.76, 3.53, 9.56], "N37": [10.87, 2.75, 1.55], "N38": [7.17, 5.26, 3.31], "N39": [8.37, 8.78, 10.25], "N40": [5.85, 2.62, 10.38], "N41": [7.79, 4.11, 5.99], "N42": [1.22, 1.8, 4.05], "N43": [1.27, 2.48, 8.97], "N44": [5.33, 8.03, 3.6], "N45": [9.33, 7.93, 6.5], "N46": [3.6, 4.05, 9.38], "N47": [-0.28, 8.82, 8.97], "N48": [2.66, 8.55, 2.48], "N49": [1.31, 4.8, 0.21], "N50": [10.42, 10.21, 5.78], "N51": [2.99, 6.85, 4.39], "N52": [9.47, 0.51, 3.03], "N53": [5.72, 2.46, 4.88], "N54": [2.82, 5.52, 7.28], "N55": [0.02, 5.5, 2.73], "N56": [2.38, 7.81, 8.79], "N57": [3.78, 1.49, 3.0], "N58": [8.13, 1.24, 5.53], "N59": [3.88, 1.31, 8.79], "N60": [9.49, 5.95, 4.81], "N61": [0.95, 4.51, 5.32], "N62": [0.29, 7.95, 4.06], "N63": [0.25, 8.2, 1.18], "N64": [6.75, 6.78, 5.57], "Si65": [7.53, 9.54, 8.91], "Si66": [2.08, 3.61, 10.06], "Si67": [6.29, 0.96, 5.51], "Si68": [5.5, 5.11, 2.94], "Si69": [5.27, 7.87, 7.98], "Si70": [10.62, 7.15, 2.35], "Si71": [8.03, 5.71, 1.96], "Si72": [4.94, 7.01, 5.02], "Si73": [5.34, 6.65, 0.23], "Si74": [7.65, 8.09, 6.18], "Si75": [7.79, 5.53, 4.99], "Si76": [4.2, 5.05, 8.19], "Si77": [5.13, 0.16, 8.33], "Si78": [10.46, 7.28, 5.35], "Si79": [6.63, 3.06, 1.33], "Si80": [-0.21, 3.17, 8.38], "Si81": [4.85, 3.74, 5.55], "Si82": [8.1, 0.59, 1.91], "Si83": [1.75, 2.88, 5.28], "Si84": [2.38, 0.58, 3.5], "Si85": [2.02, 8.28, 4.08], "Si86": [7.11, 1.65, 9.69], "Si87": [3.44, 8.7, 9.91], "Si88": [10.62, 5.05, 9.49], "Si89": [6.99, 3.97, 7.55], "Si90": [8.9, 2.9, 5.45], "Si91": [9.89, 9.35, 7.28], "Si92": [9.53, 2.9, 0.5], "Si93": [7.93, 5.56, 10.0], "Si94": [7.91, 8.21, 1.15], "Si95": [9.12, -0.08, 4.68], "Si96": [0.98, 4.37, 1.87], "Si97": [1.35, 9.15, 8.96], "Si98": [4.19, 7.75, 2.26], "Si99": [2.68, 7.22, 7.19], "Si100": [3.54, 2.98, 2.14], "Si101": [11.0, 1.32, 2.58], "Si102": [2.93, 5.1, 4.26], "Si103": [5.48, 1.63, 3.37], "Si104": [6.51, 9.3, 3.63], "Si105": [1.56, 9.36, 1.39], "Si106": [1.18, 5.39, 6.84], "Si107": [2.27, 1.35, 8.1], "Si108": [10.42, 4.69, 4.07], "Si109": [8.53, 1.32, 7.27], "Si110": [9.9, 7.98, 10.1], "Si111": [4.21, 2.55, 9.93], "Ca112": [1.35, 0.1, 6.06]}}, "gap_in_hse06_ev": 4.14, "gap_in_r2scan_ev": 3.26, "levels": [{"charges": "0/−1", "above_valence_edge_in_hse06_ev": 1.53, "below_conduction_edge_in_hse06_ev": 2.61, "above_valence_edge_in_r2scan_ev": 0.6, "notes_on_hse06": ["Here the spin changes on the atoms beside the Ca, and hardly on the Ca itself."]}, {"charges": "−1/−2", "above_valence_edge_in_hse06_ev": 0.81, "below_conduction_edge_in_hse06_ev": 3.33, "above_valence_edge_in_r2scan_ev": 0.33, "notes_on_hse06": ["Here the spin changes on the atoms beside the Ca, and hardly on the Ca itself."]}, {"charges": "0/−2", "above_valence_edge_in_hse06_ev": 1.17, "below_conduction_edge_in_hse06_ev": 2.97, "above_valence_edge_in_r2scan_ev": 0.46}], "vertical_levels": [{"from_charge": "−1", "to_charge": "−2", "above_valence_edge_in_hse06_ev": 2.19, "below_conduction_edge_in_hse06_ev": 1.95}], "states_in_hse06": [{"charge": "0", "unpaired_electrons": 0, "carriers": "on or beside the defect", "lowest_of_the_charges_tried_at_fermi_levels": "below 1.17 eV", "formation_energy_in_r2scan_ev": 2.84, "bonds_of_the_added_Ca": "N at 2.17, N at 2.23, N at 2.26, N at 2.31, N at 2.48 Å", "new_bonds_between_anions": ["N45–N50 at 1.51 Å"], "other_minima": [{"uncorrected_energy_over_this_in_hse06_ev": 0.99, "unpaired_electrons": 2, "carriers": "some trapped elsewhere in the film"}], "unpaired_electrons_tried_in_either_method": [0, 2], "starts": {"HSE06": 3, "r²SCAN": 25}, "largest_force_ev_per_angstrom": 0.018, "relaxed_positions_of_atoms_that_moved_over_0.15_angstrom": {"N3": [7.65, 9.22, 4.73], "N5": [0.32, 4.71, 8.07], "N9": [1.01, 10.43, 8.05], "N10": [7.0, 6.72, 0.77], "N27": [1.6, 2.26, 6.89], "N29": [8.78, 10.5, 8.13], "N35": [2.62, 9.78, 4.5], "N36": [9.55, 3.69, 9.73], "N42": [1.32, 1.7, 4.16], "N43": [1.1, 2.36, 9.29], "N45": [9.49, 8.42, 6.23], "N46": [3.51, 3.96, 9.27], "N47": [-0.35, 8.63, 9.02], "N48": [2.58, 8.26, 2.31], "N50": [9.92, 9.8, 5.8], "N59": [3.76, 1.19, 8.84], "Si80": [0.3, 2.98, 7.88], "Si84": [2.54, 0.5, 3.41], "Si85": [2.15, 8.23, 3.97], "Si88": [10.71, 4.93, 9.48], "Si91": [10.15, 9.67, 7.58], "Si93": [8.32, 4.97, 9.85], "Si95": [8.87, -0.06, 4.64], "Si97": [1.26, 9.07, 9.07], "Si104": [6.38, 9.33, 3.55], "Si107": [2.08, 1.31, 8.32], "Si110": [9.81, 7.86, 10.14], "Ca112": [1.26, 0.06, 5.79]}}, {"charge": "−1", "unpaired_electrons": 1, "carriers": "on or beside the defect", "formation_energy_in_r2scan_ev": 3.44, "correction_included_in_hse06_ev": 0.03, "bonds_of_the_added_Ca": "N at 2.15, N at 2.18, N at 2.19, N at 2.35, N at 2.47 Å", "atoms_with_most_spin": [{"atom": "N50", "spin": 0.5, "from_the_added_atom_angstrom": 2.2, "bonds": "Si at 1.71, Si at 1.74, Ca at 2.19 Å"}, {"atom": "N45", "spin": 0.42, "from_the_added_atom_angstrom": 3.9, "bonds": "Si at 1.77, Si at 1.77, Si at 1.78 Å"}], "other_minima": [{"uncorrected_energy_over_this_in_hse06_ev": -0.14, "unpaired_electrons": 1, "carriers": "some trapped elsewhere in the film"}, {"uncorrected_energy_over_this_in_hse06_ev": 0.62, "unpaired_electrons": 1}], "unpaired_electrons_tried_in_either_method": [1], "starts": {"HSE06": 4, "r²SCAN": 13}, "largest_force_ev_per_angstrom": 0.026, "relaxed_positions_of_atoms_that_moved_over_0.15_angstrom": {"N5": [0.31, 4.72, 8.05], "N9": [1.28, 10.5, 8.05], "N10": [7.0, 6.71, 0.76], "N27": [1.63, 2.32, 6.9], "N35": [2.65, 9.75, 4.44], "N36": [9.57, 3.71, 9.75], "N42": [1.33, 1.69, 4.16], "N43": [1.14, 2.4, 9.29], "N48": [2.55, 8.22, 2.29], "N50": [10.11, 10.05, 5.76], "N61": [1.04, 4.59, 5.23], "Si80": [0.33, 2.98, 7.88], "Si84": [2.54, 0.49, 3.4], "Si85": [2.12, 8.21, 3.96], "Si88": [10.73, 4.94, 9.46], "Si93": [8.33, 4.98, 9.85], "Si95": [8.94, -0.09, 4.68], "Si107": [2.16, 1.36, 8.33], "Ca112": [1.45, 0.08, 5.87]}}, {"charge": "−2", "unpaired_electrons": 0, "lowest_of_the_charges_tried_at_fermi_levels": "above 1.17 eV", "formation_energy_in_r2scan_ev": 3.76, "correction_included_in_hse06_ev": 0.45, "bonds_of_the_added_Ca": "N at 2.12, N at 2.13, N at 2.20, N at 2.36, N at 2.48 Å", "unpaired_electrons_tried_in_either_method": [0], "starts": {"HSE06": 2, "r²SCAN": 8}, "largest_force_ev_per_angstrom": 0.009, "relaxed_positions_of_atoms_that_moved_over_0.15_angstrom": {"N5": [0.33, 4.72, 8.04], "N9": [1.6, 10.5, 8.01], "N10": [7.0, 6.72, 0.76], "N20": [9.64, 6.22, 9.84], "N27": [1.65, 2.36, 6.89], "N35": [2.64, 9.75, 4.44], "N36": [9.59, 3.73, 9.76], "N42": [1.35, 1.71, 4.14], "N43": [1.19, 2.41, 9.28], "N48": [2.53, 8.22, 2.3], "N50": [10.15, 10.1, 5.8], "N61": [1.06, 4.61, 5.21], "Si80": [0.35, 2.98, 7.88], "Si84": [2.54, 0.49, 3.4], "Si85": [2.1, 8.22, 3.97], "Si88": [10.75, 4.96, 9.44], "Si93": [8.35, 5.0, 9.84], "Si107": [2.27, 1.41, 8.31], "Ca112": [1.44, 0.11, 5.88]}}]}